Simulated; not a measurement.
{"formula": "Sr3Cr2HfO9", "space_group": "C2", "property": "electronic permittivity and Born charges", "method": {"name": "HSE06 perturbation theory, with the ions held, on the structure from r²SCAN+U (U = 1 eV on Cr), in its magnetic order and averaged over that order's domains", "program": "dft", "known_error": "In our tests of HSE06 on 15 magnetic insulators, beside four in which it gave no value or didn't finish, the electronic permittivity was typically 6% from the measured one, and no crystal's mean error was much over 10%, except in two compounds of Eu, whose values were 20 and 51% too high."}, "notes": ["The indices and the reflectance, at normal incidence, hold well below the gap and above the vibrations, and the polarisability is by Clausius and Mossotti's relation. A single permittivity is a mean over directions, and the single index and the reflectance follow from the mean electronic permittivity. The principal indices are listed lowest first, and the birefringence is their spread.", "Tensors have x along a and y in the plane of a and b, and a Born tensor is that of the atom at its site's listed position, with a row for each direction of the field. An element's sites are numbered in the structure's order.", "The structure's stability wasn't tested in HSE06.", "The values leave out spin–orbit coupling.", "The remaining notes are on the crystal's structure and ground state.", "r²SCAN+U can choose the wrong magnetic order, or give one to a crystal that really has none.", "With a U, an order of the d orbitals can distort a crystal far more than it really does."], "caution": "Some of these results are doubtful; see the notes after them.", "structure": {"cell": {"a": 9.531, "b": 5.564, "c": 6.796, "beta": 90.85}, "sites": [["Sr", "2a", 0, 0, 0], ["Sr", "4c", 0.1678, 0.4987, 0.676], ["Cr", "4c", 0.1651, 0.4965, 0.159], ["Hf", "2b", 0, 0.9991, 0.5], ["O", "2a", 0, 0.5066, 0], ["O", "4c", 0.0831, 0.2533, 0.3213], ["O", "4c", 0.0843, 0.7372, 0.3237], ["O", "4c", 0.1772, 0.0004, 0.6743], ["O", "4c", 0.2483, 0.2617, 0.0014]], "relaxed_in": "r²SCAN+U (U = 1 eV on Cr)", "starting_structure": "a calculated one from the Alexandria database"}, "values": {"electronic_permittivity": 5.35, "refractive_index": 2.31, "principal_refractive_indices": [2.258, 2.265, 2.413], "birefringence": 0.155, "reflectance_below_the_gap": 0.157, "electronic_polarisability_Å3_per_formula_unit": 25.5, "electronic_permittivity_tensor": [[5.62, 0, 0.32], [0, 5.1, 0], [0.32, 0, 5.33]], "born_charges_e": [{"site": "Sr1", "mean": 2.51, "tensor": [[2.67, 0, -0.07], [0, 2.63, 0], [0.06, 0, 2.21]]}, {"site": "Sr2", "mean": 2.57, "tensor": [[2.5, 0.07, 0.04], [0.06, 2.5, 0.17], [-0.01, -0.11, 2.7]]}, {"site": "Cr", "mean": 6.1, "tensor": [[6.74, -0.45, 0.43], [-0.5, 5.74, 0.6], [0.56, 0.57, 5.82]]}, {"site": "Hf", "mean": 6.65, "tensor": [[6.46, 0, 0.34], [0, 6.31, 0], [0.27, 0, 7.19]]}, {"site": "O1", "mean": -3.09, "tensor": [[-4.73, 0, -1.89], [0, -1.7, 0], [-1.82, 0, -2.83]]}, {"site": "O2", "mean": -2.74, "tensor": [[-2.22, -0.77, 0.6], [-0.82, -3.15, 1.29], [0.66, 1.28, -2.86]]}, {"site": "O3", "mean": -3.04, "tensor": [[-2.51, 0.88, 0.6], [0.96, -3.45, -1.37], [0.75, -1.52, -3.16]]}, {"site": "O4", "mean": -3.08, "tensor": [[-4.18, -0.05, -1.76], [-0.06, -1.84, 0.01], [-1.85, 0.02, -3.22]]}, {"site": "O5", "mean": -2.84, "tensor": [[-2.54, 1.33, 0.9], [1.16, -3.42, -1.43], [0.64, -1.24, -2.55]]}]}, "ground_state": {"method": "r²SCAN+U", "program": "dft", "energy_above_hull_meV_per_atom": 33, "magnetic_order": "antiferromagnetic"}, "notes_on_the_results": {"notes": ["Where the gap without exact exchange is narrow or closed, as it is here, HSE06's electronic permittivity can be far off.", "The remaining notes are on the crystal's structure and ground state.", "The crystal's relaxation began in space group P-3m1 with 15 atoms in the primitive cell, and didn't keep that symmetry.", "In our tests on oxides of tetravalent or pentavalent Cr, so narrow a gap in r²SCAN with a U was typically a quarter of HSE06's. So it may be several times too narrow, though the only one that we could set against measurement was too wide."]}, "run_times": {"this_property": ["HSE06 single point (30 atoms, 24 k-points, spin-polarised): 40 min on 16 vCPUs (AMD EPYC).", "HSE06 DFPT permittivity and Born charges with their ground state (30 atoms, 24 k-points, further k-points of its own for the field's response, spin-polarised): 58 min on 32 vCPUs (Intel Xeon).", "Together these used 42 vCPU-hours."]}}